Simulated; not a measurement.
{"defect": "C in place of O", "place": "10.0 Å from the electrode's outer plane at interface 1, in the monoclinic ZrO₂", "stack": "monoclinic ZrO₂(010) between TiN(001) electrodes with 5.5 more O per nm²", "series": ["C in place of O, in a stack of monoclinic ZrO₂(010) between TiN(001) electrodes with 5.5 more O per nm², by its depth", "Impurities in place of O in the middle of the oxide, in a stack of monoclinic ZrO₂(010) between TiN(001) electrodes with 5.5 more O per nm², by the element", "C in place of O in the middle of the oxide, for monoclinic ZrO₂ between electrodes, by the electrode"], "model": "The clean cell has 300 atoms and an area of 108 Å², with sides of 10.7 and 10.8 Å. It repeats the electrode and the oxide with no vacuum, so it's a shorted capacitor with two interfaces, whose outer planes of metal are 22.0 Å apart. The electrode is 5 atomic planes of rock-salt TiN(001). It's strained by +3.3% and −2.3% in the plane, to fit the oxide, which has r²SCAN's lattice. The oxide has 6 O atoms beyond its formula for each interface. From interface 1 to 2, its planes of 8 cations have 14, 16, 16, 16, 16, 16, 16 and 14 O atoms before, between and after them. The learned potential PET-MAD annealed its faces from 2200 K, with springs that kept the electrode whole and the layers from mixing. r²SCAN took the lowest of 3 such stacks, tried 14 local disturbances on it (none of the last round lowered it by over 0.06 eV), and relaxed its atoms and period. It is one model, and a real interface has many structures.", "method": "Plane-wave PAW DFT, with waves that fade out about a cutoff of 510 eV and end at 561, a shifted 2×2×1 k-mesh and 0.2 eV of Gaussian smearing, extrapolated to none. The meta-GGA r²SCAN and the screened hybrid HSE06 each relaxed all the atoms, and the meta-GGA LAK is a single point on r²SCAN's structures. Each functional's last run had a search for lower electronic states, and a free spin unless a note says otherwise. A hybrid gives the oxide the widest gap of these, and is the least suited to the metal. The learned potential PET-MAD relaxed 27 starts at this site. r²SCAN relaxed 4 of the resulting forms, and then the lowest with its ions moved as for a higher and a lower charge. HSE06 began from r²SCAN's lowest, from any near rival of another charge, and with those moves if a level lay near the Fermi level. Before r²SCAN's lowest form was chosen, another learned potential relaxed 64 distortions of the best so far, and r²SCAN relaxed 3 of the new forms that it gave. The lattice is the clean stack's. Every formation energy includes r²SCAN's step to a 4×4×1 mesh, which is −0.04 eV. The oxide's band edges are its bulk's in the same functional, lined up by the potential at its inner atoms. The cell is neutral, so any charge on the defect comes from the electrodes, whose Fermi level sets it. Every value is for this cell's 9.2 × 10¹³ defects per cm², with no correction to a lone defect. Inside the oxide that density favours smaller charges, lowers a positive defect's levels and raises a negative one's. No value has vibrations or temperature.", "known_errors": "Against 10 measured barriers for electrons, in stacks with stoichiometric interfaces, HSE06 was 1.34 eV off on average (42% of their size), mostly too low. That failed our check, as it did no better between like cases than predicting no change. Against 8 measured barriers for electrons, in stacks with oxidised interfaces, HSE06 was 0.80 eV off on average (25% of their size), mostly too low. That failed our check, as it did no better between like cases than predicting no change. A defect's shift of the barrier had the measured sign in 9 of 9 cases in HSE06, as a median over sites, though 7 of those medians were under 0.1 eV. No formation energy or size of a shift was checked. Where this model's barriers differ from a real gate's, a defect inside the oxide can take another charge there, and its energy differs by about its charge times that. In r²SCAN, doubling the cell's area (at one k-point) lowered the formation energies of charged defects inside the oxide by 0.07 to 0.21 eV in HfO₂ (four cases, averaging 3.5% of their mean size) and by 0.4 to 0.5 eV in SiO₂ (three, 23%). It moved two in amorphous Al₂O₃ by −0.1 and +0.7 eV, the second of which had rebuilt the small cell's glass, and two at an interface by up to 0.06 eV. A harder search, from other random starts, agreed within 0.02 eV in 22 of 23 sampled cases, and lowered one O vacancy in a glass by 1.4 eV (23%). Both used only PET-MAD. Further starts from another learned potential lowered 5 of 50 cases by over 0.1 eV, by a median of 0.4 eV (19%) and up to 4.8, and the method says whether this case had those. No search annealed, so a lower form can still be missed, above all in a glass.", "notes": ["In HSE06 charge −1 is only 0.07 eV higher.", "By a continuum model that is good to about a factor of two, with a charge of −2 its periodic copies raise the formation energy by roughly 0.3 eV, against a lone defect's between the same electrodes."], "conventions": "A formation energy exchanges atoms with graphite and O₂ molecules. A solid element has its r²SCAN structure and no spin. Edges and peaks count from the Fermi level, and the near atoms' places from the defect, with z rising through the oxide from interface 1 to 2. The barrier runs from the Fermi level to the oxide's conduction edge, and HSE06's is for its own relaxed stack. The bands' shift fades towards a far electrode because the two are shorted. A peak is one in the density of Kohn–Sham states on the oxide's atoms near the defect, between −5 and +2.8 eV, and isn't a charge transition level. An orbital of both spins that lay wholly on those atoms would count as two states. The defect's charge state counts from the clean site, and is inferred from the count of electrons, the spin and the electrode's gain of Bader electrons, where those agree. Other charge states are given if they were found within 0.7 eV in r²SCAN, or 0.35 in HSE06. The electrode's gain is a tenth to four fifths of the charge, since the oxide's polarisation offsets part of it, and its outer layer can take part.", "the_site_in_the_clean_stack_in_r²SCAN": [{"atom": "O199", "bonds_angstrom": ["Zr 2.04", "Zr 2.07", "Zr 2.16"], "bader_charge": -1.32}], "formation_energy_eV": {"HSE06": 8.79, "LAK": 9.05, "r²SCAN": 8.99}, "inferred_charge_state": {"HSE06": "−2", "LAK": "−1", "r²SCAN": "−1"}, "other_charge_states_found_eV_higher": {"HSE06": {"0": 0.26, "−1": 0.07}, "LAK": {"0": 0.23}, "r²SCAN": {"0": 0.21}}, "electron_barrier_of_the_clean_interface_eV": {"HSE06": 1.65, "LAK": 1.42, "r²SCAN": 1.39}, "agreement_of_the_functionals": {"formation_energy": "the same sign in all, with a spread of 0.26 eV, or 3% of its mean size"}, "relaxed_structure": {"HSE06": {"bonds_angstrom": {"C301": {"Zr183": 2.0, "Zr207": 2.04, "Zr203": 2.05}}, "largest_move_of_a_host_atom_angstrom": {"within 5 Å": 0.2, "beyond": 0.09}, "near_atoms_angstrom": {"C301": [0.0, 0.0, 0.0], "Zr183": [-0.93, 1.13, -1.36], "Zr207": [-0.04, -1.64, 1.21], "Zr203": [1.63, 1.02, 0.73], "O211": [1.7, -0.63, 1.99], "O189": [0.49, 2.64, -0.33], "O188": [2.8, 0.01, -0.66], "O187": [-2.79, 0.1, -0.8], "O195": [-1.36, -2.62, -0.27], "O175": [-1.12, -0.52, -2.71], "O192": [1.36, -2.65, -0.34], "O223": [-0.98, -0.65, 2.79], "O219": [0.34, 2.04, 2.41], "O193": [-2.2, 2.54, -0.26], "Zr180": [2.58, -1.65, -1.79], "O171": [0.35, 2.01, -2.91], "O163": [1.59, -0.54, -3.22]}}, "r²SCAN": {"bonds_angstrom": {"C301": {"Zr183": 2.08, "Zr207": 2.11, "Zr203": 2.19}}, "largest_move_of_a_host_atom_angstrom": {"within 5 Å": 0.27, "beyond": 0.1}}}, "other_minima_without_the_electronic_search": {"HSE06": [{"eV_higher": 0.07, "bonded_to": "three Zr", "spin_in_the_oxide_muB": 1.0}, {"eV_higher": 0.26, "bonded_to": "three Zr and one O"}], "r²SCAN": [{"eV_higher": 0.09, "bonded_to": "three Zr", "spin_in_the_oxide_muB": 0.4}, {"eV_higher": 0.21, "bonded_to": "three Zr and one O"}, {"eV_higher": 0.24, "bonded_to": "two Zr and one O"}, {"eV_higher": 0.45, "bonded_to": "two Zr and one O", "spin_in_the_oxide_muB": 1.0}, {"eV_higher": 1.2, "bonded_to": "two O and one Zr"}]}, "electrons": {"HSE06": {"oxide_edges_nearest_the_defect_in_the_clean_stack_eV": {"valence": -3.52, "conduction": 1.68}, "those_edges_as_the_layer_of_defects_shifts_them_eV": {"valence": -2.95, "conduction": 2.26}, "peaks_that_it_adds_in_that_gap": [{"eV": -1.31, "state": "filled", "states_on_the_near_atoms": 1.8, "mostly_on": ["C301", "Zr183", "Zr207"]}, {"eV": -0.85, "state": "filled", "states_on_the_near_atoms": 3.7, "mostly_on": ["C301"]}], "bader_electrons_gained_by_the_electrode": -0.73, "bader_charges": {"C301": -1.74, "Zr183": 2.46, "Zr207": 2.51, "Zr203": 2.51}, "their_changes_from_the_clean_stack": {"Zr183": -0.27, "Zr207": -0.22, "Zr203": -0.22}, "spin_on_the_near_atoms_muB": 0.0, "shift_of_the_oxide's_bands_eV_by_distance_from_that_interface": {"4 Å": 0.26, "7 Å": 0.48, "12 Å": 0.57, "15 Å": 0.39, "18 Å": 0.18}}, "LAK": {"oxide_edges_nearest_the_defect_in_the_clean_stack_eV": {"valence": -2.81, "conduction": 1.48}, "those_edges_as_the_layer_of_defects_shifts_them_eV": {"valence": -2.51, "conduction": 1.77}, "peaks_that_it_adds_in_that_gap": [{"eV": -1.19, "state": "filled", "states_on_the_near_atoms": 3.6, "mostly_on": ["C301"]}, {"eV": 0.54, "state": "empty", "states_on_the_near_atoms": 0.9, "mostly_on": ["C301", "Zr183"]}], "bader_electrons_gained_by_the_electrode": -0.35, "bader_charges": {"C301": -1.45, "Zr183": 2.54, "Zr207": 2.57, "Zr203": 2.6}, "their_changes_from_the_clean_stack": {"Zr183": -0.18, "Zr207": -0.15, "Zr203": -0.13}, "spin_on_the_near_atoms_muB": 0.94, "shift_of_the_oxide's_bands_eV_by_distance_from_that_interface": {"4 Å": 0.14, "7 Å": 0.25, "11 Å": 0.29, "15 Å": 0.22, "18 Å": 0.11}}, "r²SCAN": {"oxide_edges_nearest_the_defect_in_the_clean_stack_eV": {"valence": -2.71, "conduction": 1.45}, "those_edges_as_the_layer_of_defects_shifts_them_eV": {"valence": -2.41, "conduction": 1.75}, "peaks_that_it_adds_in_that_gap": [{"eV": -1.13, "state": "filled", "states_on_the_near_atoms": 2.7, "mostly_on": ["C301", "Zr183"]}, {"eV": 0.44, "state": "empty", "states_on_the_near_atoms": 0.9, "mostly_on": ["C301", "Zr183"]}], "bader_electrons_gained_by_the_electrode": -0.34, "bader_charges": {"C301": -1.42, "Zr183": 2.5, "Zr207": 2.53, "Zr203": 2.56}, "their_changes_from_the_clean_stack": {"Zr183": -0.18, "Zr207": -0.15, "Zr203": -0.13}, "spin_on_the_near_atoms_muB": 0.94, "shift_of_the_oxide's_bands_eV_by_distance_from_that_interface": {"4 Å": 0.14, "7 Å": 0.25, "11 Å": 0.3, "15 Å": 0.22, "18 Å": 0.12}}}, "run_times": ["search of the defect's forms with the learned potential PET-MAD (300 atoms): 243 s on 16 vCPUs (Intel Xeon).", "relaxation with r²SCAN (300 atoms): 106 s on 16 vCPUs (AMD EPYC).", "single point with r²SCAN, 5 runs (300 atoms): 220 to 1,713 s each on 32 vCPUs (AMD EPYC, AMD EPYC 9755).", "relaxation with r²SCAN, 9 runs (300 atoms): 797 to 3,802 s each on 32 vCPUs (AMD EPYC 9755).", "relaxations with a learned potential, and not DFT (300 atoms): 13 s on one shared H100.", "single point with r²SCAN (300 atoms): 41 s on one H100.", "single point with HSE06 (300 atoms): 459 s on one H200.", "relaxation with HSE06 (300 atoms): 44 s on one H200.", "single point with HSE06, 4 runs (300 atoms): 235 to 253 s each on one H100.", "relaxation with HSE06, 5 runs (300 atoms): 66 to 165 s each on one H100.", "single point with LAK (300 atoms): 577 s on 32 vCPUs (AMD EPYC).", "single point with LAK, 3 runs (300 atoms): 42 to 49 s each on one H100."]}